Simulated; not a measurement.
{"material": "amorphous SiO₂/largely crystalline HfO₂ with an oxide layer of 50% Ce and 50% In", "family": "dipole layers between amorphous silica and largely crystalline hafnia", "design": {"dopant": "Ce", "codopant": "In", "share": 50}, "added_cations_1e14_per_cm2": {"Ce": 3.63, "In": 3.63}, "method": "Learned potentials made this structure. NEP89 quenched the two films, and PET-MAD relaxed them, and then, with every mass set to 25 u, melted the middle of the stack at 5000 K, held it at 3200 K for 4.5 ps, cooled it to 1400 K in 9 ps and then to 100 K, and relaxed it. r²SCAN at 500 eV (PAW, Γ point, dipole correction) then relaxed it for up to 12 steps, towards 0.12 eV/Å. Atoms tagged 0 stayed where the potentials put them, and those tagged 2 moved as one body. The undoped stacks' and crystalline oxides' values were calculated beforehand in the DFT code, with the same PAW files. A threshold shift is the vacuum step of a blank, which is the same stack with a layer of HfO₂, less this stack's.", "check_against_measurements": "This method missed its check: for six elements, differences between mean shifts were 0.32 V off, where 0.25 was allowed and predicting no change gives 0.44. That supports a large change's direction, and not its size. The other quantities are unchecked. No measured shift was compared for Ce. No measured shift was compared for In.", "limits": "There is no silicon channel, gate metal or fixed charge, and the layer was put at the interface by hand. The potentials have no explicit long-range electrostatics. PET-MAD's energies favour large dipoles more than r²SCAN's do, so it probably exaggerates differences between layers. The slab's free faces can set its gap. The melt's height is fixed by an assumed volume for each oxide, which the added thickness mostly repeats.", "note": "This is one small glass. Its step scatters from glass to glass by 0.6 to 1.2 V, depending on the layer, so only the mean of many is a prediction. A state's shares are as the DFT code divides it among the atoms, and another division would give other shares.", "zero_of_the_shifts": "The blank only adds HfO₂ to HfO₂, which should shift nothing, yet its vacuum step lies 0.26 ± 0.05 V from that of the stack with no layer, for an unknown cause. So the zero of these shifts is unsure by about that much, and those from the blank were mostly more negative than the measured ones.", "threshold_shift_of_all_cells_V": {"mean": -0.339, "standard_error": 0.061, "cells": 121, "mean_from_the_stack_with_no_layer": -0.083}, "r2SCAN": {"vacuum_step_hafnia_less_silica_eV": -1.4, "slab_gap_eV": 1.557, "highest_filled_state_shares": {"O": 0.83, "Si": 0.01, "Hf": 0.01, "In": 0.0, "Ce": 0.14}, "lowest_empty_state_shares": {"O": 0.04, "Si": 0.0, "Hf": 0.0, "In": 0.0, "Ce": 0.96}, "threshold_shift_V": -0.425, "largest_force_left_eV_per_angstrom": 0.089, "dopants": {"Ce": {"effective_coordination_number": 4.49, "oxygen_bond_angstrom": 2.196, "share_of_its_oxygens_on_Si": 0.32, "share_of_its_oxygens_on_Hf": 0.58}, "In": {"effective_coordination_number": 4.72, "oxygen_bond_angstrom": 2.097, "share_of_its_oxygens_on_Si": 0.32, "share_of_its_oxygens_on_Hf": 0.58}}, "Si_O_Si_bridges": 42, "oxygens_on_one_Si": 12, "O_O_bonds": 0}, "structure_from_the_learned_potentials": {"cell_angstrom": [10.5, 10.5, 29.0], "elements": "O Si O O O O O O Si Si O O O Si O O O Si O O Si O O O Si Si O Si Si Si Si O O O O O O Si Si O Si O Si O O O O O Si Si O O O Si O O O Si O O Si O Si O O Si Si O O O O O Hf O O O Hf O O O O O O O O O Hf O Hf O O O O O O O Hf O O O O O Hf O Hf O O O Hf O Hf Hf Hf O O O Hf O Hf Hf O O O Hf Hf O Hf O Hf O O Hf O O O Hf O Hf Hf Hf O Hf O O In O Ce O O Ce O In O O O O O Ce O O Ce In O O In O", "tags": "1100001100011111010100011011000110001000100101011100010010010101011010002121112222112222121221221112211112122222121211112112212221221111121221111111111111111111111111", "positions_angstrom": [[5.14, 5.139, 15.375], [0.779, 1.191, 9.192], [7.84, 9.416, 5.552], [8.157, 5.403, 7.341], [1.144, 0.239, 5.799], [3.814, 4.537, 5.539], [6.306, 8.721, 10.072], [6.57, 0.865, 9.661], [5.002, 1.686, 6.074], [2.759, 5.348, 6.502], [5.724, 2.92, 5.328], [3.91, 1.317, 11.531], [4.19, 10.157, 9.546], [3.224, 0.013, 10.819], [9.277, 4.163, 14.686], [7.741, 6.873, 10.977], [7.448, 3.324, 8.85], [1.124, 3.216, 11.298], [1.737, 1.59, 7.921], [3.238, 9.313, 11.898], [8.158, 5.497, 5.714], [0.932, 2.723, 5.601], [3.029, 6.828, 5.92], [0.957, 2.334, 12.623], [0.865, 6.055, 12.497], [9.995, 9.21, 8.604], [9.777, 8.478, 10.02], [3.846, 4.73, 16.312], [6.322, 9.556, 6.118], [4.019, 7.942, 6.536], [8.679, 4.283, 8.392], [5.63, 5.956, 9.753], [0.588, 4.711, 11.637], [1.177, 5.092, 6.401], [6.14, 9.698, 7.736], [0.122, 8.522, 5.556], [1.52, 8.675, 13.782], [4.744, 5.787, 8.398], [5.435, 4.437, 5.783], [9.903, 0.354, 8.654], [6.16, 7.257, 10.69], [5.652, 0.36, 5.458], [0.051, 3.935, 6.178], [2.911, 3.612, 15.711], [9.838, 3.474, 7.573], [5.22, 3.091, 10.024], [8.956, 8.503, 7.592], [1.737, 0.305, 10.201], [2.774, 8.123, 12.912], [6.179, 2.288, 8.982], [4.578, 7.365, 7.973], [5.369, 8.294, 5.704], [9.338, 4.465, 5.225], [9.035, 7.88, 11.334], [8.583, 6.984, 5.314], [2.973, 9.179, 6.445], [0.338, 2.499, 10.04], [1.333, 9.26, 6.402], [5.412, 1.902, 7.619], [4.732, 3.825, 12.407], [9.041, 8.372, 5.97], [1.578, 4.48, 18.159], [1.845, 1.586, 6.301], [10.038, 6.961, 12.201], [5.596, 4.886, 7.345], [4.104, 2.91, 11.254], [5.775, 9.991, 9.264], [3.397, 1.702, 5.891], [2.227, 6.842, 12.001], [3.217, 5.222, 8.085], [0.969, 8.95, 7.959], [6.674, 5.241, 5.084], [6.453, 7.768, 23.49], [9.262, 9.588, 20.294], [10.409, 6.03, 23.863], [0.352, 2.183, 15.751], [7.943, 9.589, 18.755], [9.202, 2.459, 20.154], [2.351, 9.526, 23.91], [5.156, 9.518, 23.859], [2.67, 4.271, 22.086], [10.45, 4.282, 21.9], [9.073, 7.803, 18.468], [6.97, 0.961, 18.653], [2.352, 6.02, 23.904], [7.925, 0.772, 22.099], [6.451, 0.769, 23.486], [7.597, 9.522, 23.916], [0.288, 4.225, 19.735], [10.456, 0.773, 21.903], [1.61, 9.876, 16.532], [10.402, 2.533, 23.854], [2.675, 0.771, 22.095], [7.376, 6.023, 16.594], [5.206, 7.763, 21.901], [7.928, 7.776, 22.105], [10.416, 0.306, 16.186], [8.46, 9.086, 12.201], [4.093, 7.743, 18.141], [5.199, 4.268, 21.893], [2.345, 2.525, 23.905], [4.004, 9.47, 20.282], [5.205, 0.666, 19.701], [6.563, 9.489, 20.18], [7.432, 4.554, 15.255], [10.458, 7.787, 21.91], [7.002, 3.907, 18.967], [7.922, 4.277, 22.093], [3.79, 6.02, 22.376], [7.593, 2.522, 23.905], [9.04, 6.026, 22.389], [1.202, 4.274, 23.483], [2.67, 6.121, 18.582], [5.205, 0.764, 21.898], [9.514, 0.645, 18.006], [5.155, 6.014, 23.855], [5.364, 7.887, 19.749], [1.288, 2.446, 19.843], [0.15, 7.806, 19.768], [8.156, 5.929, 18.499], [5.15, 2.521, 23.852], [9.699, 8.914, 15.697], [4.02, 6.036, 20.209], [1.208, 7.776, 23.493], [1.202, 0.775, 23.488], [6.555, 8.347, 17.946], [3.791, 9.521, 22.382], [7.598, 6.019, 23.914], [9.035, 2.526, 22.38], [6.569, 8.642, 14.974], [10.407, 9.534, 23.874], [3.786, 2.522, 22.375], [4.496, 2.554, 20.158], [1.063, 5.799, 14.083], [2.912, 6.106, 16.425], [8.148, 2.544, 18.141], [4.233, 0.367, 18.074], [6.448, 4.27, 23.481], [0.148, 0.904, 19.886], [9.044, 9.526, 22.394], [2.676, 7.774, 22.098], [5.262, 4.377, 19.735], [1.193, 9.691, 19.7], [9.305, 5.932, 20.223], [8.334, 9.29, 14.166], [1.467, 7.701, 18.16], [5.456, 7.578, 16.173], [1.286, 6.072, 20.102], [6.918, 5.151, 13.378], [1.094, 7.681, 15.638], [6.528, 6.216, 19.663], [4.783, 5.699, 13.263], [7.415, 2.906, 16.356], [9.436, 4.227, 18.115], [3.779, 7.464, 14.067], [9.084, 0.654, 14.61], [4.352, 4.682, 17.901], [0.782, 4.304, 15.977], [5.252, 7.198, 11.963], [9.052, 4.88, 9.816], [7.573, 4.362, 11.367], [9.734, 2.357, 13.693], [2.658, 3.434, 10.781], [10.45, 6.178, 16.482], [2.742, 9.536, 18.303], [8.31, 2.784, 12.206]]}, "structure_after_r2SCAN": {"cell_angstrom": [10.5, 10.5, 29.0], "elements": "O Si O O O O O O Si Si O O O Si O O O Si O O Si O O O Si Si O Si Si Si Si O O O O O O Si Si O Si O Si O O O O O Si Si O O O Si O O O Si O O Si O Si O O Si Si O O O O O Hf O O O Hf O O O O O O O O O Hf O Hf O O O O O O O Hf O O O O O Hf O Hf O O O Hf O Hf Hf Hf O O O Hf O Hf Hf O O O Hf Hf O Hf O Hf O O Hf O O O Hf O Hf Hf Hf O Hf O O In O Ce O O Ce O In O O O O O Ce O O Ce In O O In O", "tags": "1100001100011111010100011011000110001000100101011100010010010101011010002121112222112222121221221112211112122222121211112112212221221111121221111111111111111111111111", "positions_angstrom": [[5.022, 5.3, 15.318], [0.763, 1.205, 9.18], [7.84, 9.416, 5.552], [8.157, 5.403, 7.341], [1.144, 0.239, 5.799], [3.814, 4.537, 5.539], [6.27, 8.747, 10.067], [6.567, 0.876, 9.662], [5.002, 1.686, 6.074], [2.759, 5.348, 6.502], [5.724, 2.92, 5.328], [3.903, 1.346, 11.509], [4.171, 10.203, 9.505], [3.212, 0.053, 10.786], [9.194, 4.295, 14.578], [7.722, 6.901, 10.96], [7.448, 3.324, 8.85], [1.108, 3.265, 11.223], [1.737, 1.59, 7.921], [3.245, 9.352, 11.854], [8.158, 5.497, 5.714], [0.932, 2.723, 5.601], [3.029, 6.828, 5.92], [0.935, 2.424, 12.574], [0.854, 6.096, 12.444], [9.995, 9.21, 8.604], [9.788, 8.47, 10.015], [3.724, 4.878, 16.246], [6.322, 9.556, 6.118], [4.019, 7.942, 6.536], [8.679, 4.283, 8.392], [5.641, 5.959, 9.747], [0.63, 4.783, 11.535], [1.177, 5.092, 6.401], [6.14, 9.698, 7.736], [0.122, 8.522, 5.556], [1.438, 8.765, 13.689], [4.744, 5.787, 8.398], [5.435, 4.437, 5.783], [9.903, 0.354, 8.654], [6.144, 7.286, 10.675], [5.652, 0.36, 5.458], [0.051, 3.935, 6.178], [2.838, 3.711, 15.671], [9.838, 3.474, 7.573], [5.227, 3.114, 10.016], [8.956, 8.503, 7.592], [1.716, 0.334, 10.199], [2.722, 8.205, 12.876], [6.18, 2.293, 8.977], [4.578, 7.365, 7.973], [5.369, 8.294, 5.704], [9.338, 4.465, 5.225], [9.019, 7.9, 11.322], [8.583, 6.984, 5.314], [2.973, 9.179, 6.445], [0.297, 2.524, 9.998], [1.333, 9.26, 6.402], [5.412, 1.902, 7.619], [4.623, 3.875, 12.364], [9.041, 8.372, 5.97], [1.432, 4.642, 18.086], [1.845, 1.586, 6.301], [10.0, 6.973, 12.203], [5.596, 4.886, 7.345], [4.065, 2.932, 11.204], [5.757, 10.016, 9.25], [3.397, 1.702, 5.891], [2.21, 6.906, 11.969], [3.217, 5.222, 8.085], [0.969, 8.95, 7.959], [6.674, 5.241, 5.084], [6.299, 7.959, 23.392], [9.109, 9.778, 20.194], [10.255, 6.22, 23.765], [0.244, 2.299, 15.622], [7.785, 9.779, 18.668], [9.053, 2.646, 20.062], [2.197, 9.717, 23.812], [5.002, 9.708, 23.761], [2.516, 4.461, 21.988], [10.296, 4.472, 21.802], [8.914, 7.978, 18.387], [6.814, 1.151, 18.579], [2.198, 6.211, 23.806], [7.772, 0.962, 22.001], [6.298, 0.96, 23.388], [7.444, 9.713, 23.818], [0.136, 4.398, 19.651], [10.303, 0.963, 21.805], [1.453, 10.026, 16.428], [10.248, 2.724, 23.756], [2.522, 0.962, 21.997], [7.246, 6.19, 16.494], [5.053, 7.953, 21.803], [7.774, 7.966, 22.007], [10.262, 0.45, 16.1], [8.435, 9.123, 12.15], [3.941, 7.917, 18.006], [5.045, 4.458, 21.795], [2.192, 2.716, 23.807], [3.846, 9.652, 20.171], [5.046, 0.87, 19.598], [6.408, 9.664, 20.078], [7.376, 4.692, 15.176], [10.304, 7.978, 21.812], [6.861, 4.1, 18.877], [7.768, 4.468, 21.995], [3.636, 6.21, 22.278], [7.439, 2.713, 23.807], [8.886, 6.216, 22.291], [1.048, 4.465, 23.385], [2.512, 6.284, 18.498], [5.051, 0.955, 21.8], [9.355, 0.834, 17.91], [5.001, 6.204, 23.757], [5.202, 8.079, 19.649], [1.138, 2.621, 19.769], [-0.007, 7.986, 19.674], [8.016, 6.089, 18.41], [4.997, 2.711, 23.754], [9.554, 9.07, 15.605], [3.871, 6.236, 20.113], [1.054, 7.966, 23.395], [1.049, 0.965, 23.39], [6.397, 8.548, 17.822], [3.638, 9.712, 22.284], [7.444, 6.209, 23.816], [8.882, 2.717, 22.282], [6.424, 8.802, 14.882], [10.254, 9.724, 23.776], [3.632, 2.712, 22.277], [4.361, 2.751, 20.06], [1.06, 5.825, 14.024], [2.741, 6.218, 16.337], [8.002, 2.718, 18.072], [4.07, 0.572, 17.982], [6.294, 4.46, 23.383], [-0.004, 1.08, 19.794], [8.89, 9.716, 22.296], [2.522, 7.964, 22.0], [5.131, 4.578, 19.654], [1.045, 9.876, 19.599], [9.154, 6.11, 20.124], [8.183, 9.458, 14.082], [1.316, 7.87, 18.074], [5.34, 7.722, 16.096], [1.136, 6.253, 20.019], [6.803, 5.19, 13.312], [0.937, 7.81, 15.56], [6.375, 6.418, 19.538], [4.659, 5.745, 13.215], [7.3, 3.061, 16.275], [9.296, 4.393, 18.025], [3.731, 7.573, 14.031], [8.932, 0.806, 14.513], [4.222, 4.878, 17.83], [0.698, 4.414, 15.89], [5.229, 7.213, 11.937], [9.012, 4.897, 9.821], [7.452, 4.415, 11.3], [9.677, 2.476, 13.591], [2.633, 3.417, 10.657], [10.282, 6.314, 16.351], [2.588, 9.718, 18.186], [8.255, 2.861, 12.105]]}, "run_times": ["melt and quench of 2 cells with the learned potential PET-MAD, 64 runs (166 atoms): 2,064 to 6,425 s each on 4 vCPUs (AMD EPYC, Intel Xeon).", "r²SCAN relaxation, 127 runs (166 atoms): 439 to 4,465 s each on 16 vCPUs (AMD EPYC, Intel Xeon).", "HSE06 single point, 4 runs (166 atoms): 802 to 1,595 s each on 16 vCPUs (AMD EPYC, Intel Xeon).", "r²SCAN relaxation, with no result as it passed its time limit: 21,604 s on 16 vCPUs (AMD EPYC)."]}